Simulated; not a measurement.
{"formula": "Zr2Ni3Si5", "space_group": "Ibam", "property": "plasma frequency and Fermi velocity", "method": {"name": "r²SCAN", "program": "The DFT code and BoltzTraP2 26.3.1", "known_error": "In our tests on 28 metals, its plasma frequencies missed the measured ones by 13% in the median and were mostly too high, most of all in the magnets Fe and FeSn, at 1.7 and 2.6 times the measured."}, "notes": ["BoltzTraP2 interpolated the bands from 6685 irreducible k-points. The sums over the Fermi surface are at 300 K, without spin–orbit coupling. The plasma frequency is Drude's, unscreened. All electrons are taken to have one mean free path λ, which isn't calculated. Correlations that make electrons heavier are left out."], "structure": {"cell": {"a": 9.495, "b": 10.62, "c": 5.465}, "sites": [["Zr", "8j", 0.2341, 0.3688, 0], ["Ni", "4a", 0, 0, 0.25], ["Ni", "8j", 0.1151, 0.6357, 0], ["Si", "4b", 0.5, 0, 0.25], ["Si", "8g", 0, 0.2314, 0.25], ["Si", "8j", 0.1574, 0.1069, 0]], "relaxed_in": "r²SCAN", "starting_structure": "a calculated one from the Alexandria database"}, "values": {"plasma_frequency_eV": 2.47, "rms_fermi_velocity_1e5_m_per_s": 3.82, "resistivity_times_mean_free_path_1e-16_ohm_m2": 33.0, "lowest_plasma_frequency_eV": 2.38, "highest_plasma_frequency_eV": 2.53, "resistivity_times_mean_free_path_along_best_axis_1e-16_ohm_m2": 30.8, "resistivity_times_mean_free_path_along_worst_axis_1e-16_ohm_m2": 37.0}, "ground_state": {"method": "r²SCAN", "program": "dft", "energy_above_hull_meV_per_atom": 52, "magnetic_order": "none"}, "notes_on_the_results": {"notes": ["The plasma frequency is 2.53 eV along a, 2.48 along b and 2.38 along c, with a root mean square of 2.47. On their own k-mesh, these sums have 0.22 states per eV and atom at the Fermi level.", "The resistivity times λ is 30.8 × 10⁻¹⁶ Ω m² along b, 31.7 along a and 37.0 along c, with a harmonic mean of 33.0."]}, "run_times": {"this_property": ["r²SCAN single point with band energies, 19 runs (20 atoms, 192 k-points): from 14 s (bands at 54 k-points) to 2.5 min (bands at 955 k-points) on 16 vCPUs, summing to 17 min.", "BoltzTraP2, band interpolation and Boltzmann transport, 5 runs (20 atoms, 6 bands): from 2 s (54 irreducible k-points) to 37 s (2,547 irreducible k-points) on 4 vCPUs (AMD EPYC), summing to 49 s.", "BoltzTraP2, band interpolation and Boltzmann transport (20 atoms, 6 bands, 6,685 irreducible k-points): 2.5 min on 32 vCPUs (AMD EPYC).", "Together these used 6.0 vCPU-hours."]}}